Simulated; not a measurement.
{"material": "amorphous SiO₂/largely crystalline HfO₂ with an oxide layer of 75% Ti and 25% Y", "family": "dipole layers between amorphous silica and largely crystalline hafnia", "design": {"dopant": "Ti", "codopant": "Y", "share": 25}, "added_cations_1e14_per_cm2": {"Ti": 5.44, "Y": 1.81}, "method": "Learned potentials made this structure. NEP89 quenched the two films, and PET-MAD relaxed them, and then, with every mass set to 25 u, melted the middle of the stack at 5000 K, held it at 3200 K for 4.5 ps, cooled it to 1400 K in 9 ps and then to 100 K, and relaxed it. r²SCAN at 500 eV (PAW, Γ point, dipole correction) then relaxed it for up to 12 steps, towards 0.12 eV/Å. Atoms tagged 0 stayed where the potentials put them, and those tagged 2 moved as one body. The undoped stacks' and crystalline oxides' values were calculated beforehand in the DFT code, with the same PAW files. A threshold shift is the vacuum step of a blank, which is the same stack with a layer of HfO₂, less this stack's.", "check_against_measurements": "This method missed its check: for six elements, differences between mean shifts were 0.32 V off, where 0.25 was allowed and predicting no change gives 0.44. That supports a large change's direction, and not its size. The other quantities are unchecked. Measured with Ti alone, in other stacks: about +0.25 V for 1 nm of its oxide (Maeng et al., Applied Physics Letters 96, 082905, 2010). Measured with Y alone, in other stacks: −0.14 V for 0.1 nm of its oxide, and −0.22 V for 0.7 nm (Zheng et al., IEEE Transactions on Electron Devices, 2022).", "limits": "There is no silicon channel, gate metal or fixed charge, and the layer was put at the interface by hand. The potentials have no explicit long-range electrostatics. PET-MAD's energies favour large dipoles more than r²SCAN's do, so it probably exaggerates differences between layers. The slab's free faces can set its gap. The melt's height is fixed by an assumed volume for each oxide, which the added thickness mostly repeats.", "note": "This is one small glass. Its step scatters from glass to glass by 0.6 to 1.2 V, depending on the layer, so only the mean of many is a prediction. A state's shares are as the DFT code divides it among the atoms, and another division would give other shares.", "zero_of_the_shifts": "The blank only adds HfO₂ to HfO₂, which should shift nothing, yet its vacuum step lies 0.26 ± 0.05 V from that of the stack with no layer, for an unknown cause. So the zero of these shifts is unsure by about that much, and those from the blank were mostly more negative than the measured ones. This layer's mean shift is negative from the blank and positive from the stack with no layer, so the calculation doesn't show which way it moves a threshold.", "threshold_shift_of_all_cells_V": {"mean": -0.105, "standard_error": 0.063, "cells": 127, "mean_from_the_stack_with_no_layer": 0.158}, "r2SCAN": {"vacuum_step_hafnia_less_silica_eV": -2.795, "slab_gap_eV": 2.233, "highest_filled_state_shares": {"O": 0.95, "Si": 0.04, "Hf": 0.0, "Y": 0.01, "Ti": 0.0}, "lowest_empty_state_shares": {"O": 0.18, "Si": 0.0, "Hf": 0.03, "Y": 0.0, "Ti": 0.78}, "threshold_shift_V": 0.889, "largest_force_left_eV_per_angstrom": 0.113, "dopants": {"Ti": {"effective_coordination_number": 4.28, "oxygen_bond_angstrom": 1.866, "share_of_its_oxygens_on_Si": 0.27, "share_of_its_oxygens_on_Hf": 0.55}, "Y": {"effective_coordination_number": 4.81, "oxygen_bond_angstrom": 2.263, "share_of_its_oxygens_on_Si": 0.5, "share_of_its_oxygens_on_Hf": 0.4}}, "Si_O_Si_bridges": 43, "oxygens_on_one_Si": 10, "O_O_bonds": 0}, "structure_from_the_learned_potentials": {"cell_angstrom": [10.5, 10.5, 29.0], "elements": "O O O O O Si O Si O O O O Si O Si O Si O Si O O O O Si O Si Si Si O Si O O O Si O Si Si O Si Si O O Si O O Si O Si O O O O O O O Si Si O O O O Si O O O O O O Si O O Si O Hf O O O O Hf Hf O O Hf O O Hf O O Hf O Hf O O O O O Hf O Hf O O O O O O O Hf O O O Hf Hf Hf O O Hf O Hf Hf O O O Hf Hf Hf O O O O O O Hf Hf Hf O O Hf O O O O O O Hf O Y O Ti Ti O O O O O Ti O O Ti Ti O Y O O O O O Ti", "tags": "00010111010101100110000000010110111000000010110111001100010111111011110112222121121122112121222212112222122121122112121222111122211211121111121211111111111111111111111", "positions_angstrom": [[1.98, 3.914, 7.962], [7.871, 2.614, 8.08], [5.545, 5.747, 6.584], [6.39, 8.853, 10.446], [4.013, 0.08, 6.004], [8.786, 3.395, 12.11], [3.615, 4.67, 10.536], [1.616, 4.114, 13.734], [9.98, 6.447, 5.202], [8.064, 6.95, 13.509], [4.756, 4.007, 8.351], [7.373, 2.664, 12.458], [0.583, 4.335, 8.691], [6.068, 8.613, 13.127], [6.842, 9.358, 11.89], [0.914, 9.46, 8.941], [7.845, 2.907, 6.465], [1.199, 5.258, 12.699], [2.039, 0.073, 9.607], [8.814, 4.104, 5.943], [8.344, 1.584, 5.629], [6.611, 7.559, 8.261], [1.002, 4.284, 5.548], [5.262, 9.753, 6.62], [1.362, 9.98, 6.427], [8.335, 0.04, 6.152], [10.143, 5.045, 6.042], [6.824, 7.676, 14.249], [5.351, 8.254, 5.996], [9.262, 7.825, 12.78], [8.052, 1.447, 10.23], [2.798, 0.661, 8.255], [0.489, 4.025, 14.924], [6.791, 1.758, 11.245], [10.03, 2.348, 12.14], [9.176, 7.733, 5.84], [5.084, 4.227, 6.782], [10.095, 8.07, 7.137], [2.203, 3.553, 6.374], [0.196, 9.522, 7.492], [6.27, 3.27, 6.214], [4.989, 9.603, 8.207], [1.004, 1.615, 12.084], [9.394, 0.018, 7.407], [8.609, 3.897, 10.551], [5.005, 3.959, 9.934], [2.123, 1.965, 6.069], [4.466, 6.079, 10.77], [6.328, 0.39, 11.943], [5.887, 5.263, 10.444], [6.756, 10.362, 6.491], [8.835, 9.25, 5.223], [4.369, 6.429, 12.364], [1.926, 2.739, 12.929], [10.26, 2.956, 8.864], [2.582, 0.539, 6.656], [6.294, 7.138, 6.713], [2.977, 9.827, 10.657], [7.734, 7.048, 6.032], [4.403, 7.353, 9.771], [0.731, 5.119, 10.088], [0.846, 6.124, 11.354], [9.923, 6.897, 11.633], [5.011, 9.268, 16.154], [1.368, 1.334, 10.487], [10.331, 5.324, 7.645], [5.565, 2.541, 10.483], [1.982, 7.222, 11.249], [8.754, 2.706, 9.421], [5.698, 6.631, 14.838], [3.7, 4.014, 5.965], [5.539, 8.383, 9.181], [5.325, 10.078, 20.007], [1.817, 7.303, 22.27], [5.314, 0.62, 23.798], [0.066, 0.933, 21.972], [5.313, 3.427, 23.736], [1.891, 4.844, 19.832], [8.817, 2.053, 22.265], [5.35, 1.07, 18.535], [5.131, 3.849, 15.634], [1.814, 0.62, 23.793], [3.568, 3.739, 19.684], [7.024, 7.42, 18.179], [5.318, 8.68, 23.744], [5.318, 7.304, 22.275], [5.268, 4.916, 19.894], [7.174, 2.305, 18.23], [3.567, 9.969, 23.37], [1.751, 7.572, 19.992], [0.068, 9.971, 23.368], [6.865, 10.169, 18.1], [3.566, 0.934, 21.978], [8.817, 5.868, 23.795], [5.312, 5.866, 23.798], [7.07, 8.712, 21.793], [1.694, 1.003, 18.083], [0.066, 6.186, 21.976], [8.862, 0.962, 18.26], [5.327, 7.531, 20.129], [1.815, 5.867, 23.791], [3.566, 6.187, 21.975], [1.813, 3.427, 23.731], [7.066, 6.188, 21.983], [1.75, 10.096, 19.8], [3.56, 3.457, 21.781], [0.064, 4.716, 23.36], [8.794, 7.555, 20.116], [0.066, 8.707, 21.79], [6.78, 4.834, 17.838], [0.079, 3.689, 19.594], [3.562, 4.717, 23.362], [5.315, 2.053, 22.269], [0.136, 5.137, 18.097], [3.751, 7.817, 18.109], [7.068, 9.97, 23.374], [3.593, 0.178, 18.23], [1.815, 2.052, 22.262], [7.065, 8.833, 19.713], [1.82, 8.678, 23.739], [8.815, 3.429, 23.734], [0.061, 3.458, 21.777], [1.7, 6.39, 18.301], [5.311, 6.331, 18.464], [0.009, 8.955, 19.666], [8.807, 2.358, 20.15], [7.064, 3.461, 21.783], [7.066, 0.938, 21.984], [8.818, 8.679, 23.747], [8.092, 3.397, 15.685], [8.752, 4.849, 19.668], [7.064, 4.718, 23.367], [7.094, 3.702, 19.708], [3.537, 9.117, 19.707], [10.284, 7.715, 18.017], [8.821, 0.621, 23.795], [8.8, 6.243, 18.148], [1.964, 2.298, 19.825], [5.331, 2.312, 20.179], [3.459, 5.189, 17.775], [10.441, 2.28, 18.145], [3.575, 8.711, 21.788], [1.893, 7.256, 16.493], [8.818, 7.306, 22.276], [4.424, 2.884, 17.965], [10.223, 8.993, 15.973], [3.256, 7.919, 14.385], [4.052, 6.308, 14.089], [3.149, 8.621, 16.241], [8.956, 4.545, 13.216], [5.974, 1.33, 16.32], [2.952, 4.713, 14.594], [8.432, 9.091, 12.112], [1.911, 9.905, 16.26], [6.542, 3.19, 16.53], [8.764, 10.094, 19.781], [8.978, 6.044, 16.136], [6.652, 10.068, 16.228], [3.482, 3.734, 16.454], [8.641, 0.18, 16.393], [2.249, 8.957, 12.448], [10.362, 8.321, 13.868], [0.068, 10.263, 18.0], [1.124, 0.222, 12.846], [2.315, 2.43, 16.665], [7.541, 8.636, 15.347], [9.268, 4.632, 15.002]]}, "structure_after_r2SCAN": {"cell_angstrom": [10.5, 10.5, 29.0], "elements": "O O O O O Si O Si O O O O Si O Si O Si O Si O O O O Si O Si Si Si O Si O O O Si O Si Si O Si Si O O Si O O Si O Si O O O O O O O Si Si O O O O Si O O O O O O Si O O Si O Hf O O O O Hf Hf O O Hf O O Hf O O Hf O Hf O O O O O Hf O Hf O O O O O O O Hf O O O Hf Hf Hf O O Hf O Hf Hf O O O Hf Hf Hf O O O O O O Hf Hf Hf O O Hf O O O O O O Hf O Y O Ti Ti O O O O O Ti O O Ti Ti O Y O O O O O Ti", "tags": "00010111010101100110000000010110111000000010110111001100010111111011110112222121121122112121222212112222122121122112121222111122211211121111121211111111111111111111111", "positions_angstrom": [[1.98, 3.914, 7.962], [7.871, 2.614, 8.08], [5.545, 5.747, 6.584], [6.251, 8.803, 10.496], [4.013, 0.08, 6.004], [8.817, 3.428, 12.047], [3.664, 4.674, 10.559], [1.701, 4.134, 13.567], [9.98, 6.447, 5.202], [8.06, 6.934, 13.219], [4.756, 4.007, 8.351], [7.417, 2.698, 12.449], [0.583, 4.335, 8.691], [6.185, 8.727, 13.197], [6.847, 9.388, 11.847], [0.914, 9.46, 8.941], [7.845, 2.907, 6.465], [1.158, 5.325, 12.663], [2.029, 0.071, 9.581], [8.814, 4.104, 5.943], [8.344, 1.584, 5.629], [6.611, 7.559, 8.261], [1.002, 4.284, 5.548], [5.262, 9.753, 6.62], [1.362, 9.98, 6.427], [8.335, 0.04, 6.152], [10.143, 5.045, 6.042], [6.929, 7.606, 14.138], [5.351, 8.254, 5.996], [9.261, 7.816, 12.518], [8.086, 1.463, 10.236], [2.798, 0.661, 8.255], [0.657, 3.939, 14.807], [6.826, 1.791, 11.238], [10.065, 2.403, 12.096], [9.176, 7.733, 5.84], [5.084, 4.227, 6.782], [10.095, 8.07, 7.137], [2.203, 3.553, 6.374], [0.196, 9.522, 7.492], [6.27, 3.27, 6.214], [4.989, 9.603, 8.207], [1.022, 1.652, 12.015], [9.394, 0.018, 7.407], [8.592, 3.928, 10.504], [5.041, 3.97, 9.917], [2.123, 1.965, 6.069], [4.502, 6.096, 10.67], [6.365, 0.421, 11.924], [5.928, 5.299, 10.342], [6.756, 10.362, 6.491], [8.835, 9.25, 5.223], [4.548, 6.505, 12.253], [2.017, 2.795, 12.728], [10.26, 2.956, 8.864], [2.582, 0.539, 6.656], [6.294, 7.138, 6.713], [2.963, 9.846, 10.649], [7.734, 7.048, 6.032], [4.344, 7.322, 9.636], [0.806, 5.077, 10.082], [0.891, 6.148, 11.27], [9.944, 6.91, 11.382], [5.153, 9.195, 15.896], [1.335, 1.322, 10.434], [10.331, 5.324, 7.645], [5.596, 2.568, 10.495], [2.058, 7.212, 11.227], [8.759, 2.716, 9.4], [5.781, 6.585, 14.734], [3.7, 4.014, 5.965], [5.508, 8.368, 9.148], [5.444, 9.931, 19.652], [1.923, 7.124, 21.908], [5.42, 0.441, 23.435], [0.172, 0.754, 21.609], [5.419, 3.248, 23.373], [1.998, 4.69, 19.467], [8.923, 1.874, 21.903], [5.454, 0.927, 18.166], [5.26, 3.72, 15.263], [1.92, 0.441, 23.43], [3.668, 3.577, 19.326], [7.118, 7.278, 17.87], [5.424, 8.501, 23.382], [5.424, 7.125, 21.912], [5.357, 4.768, 19.564], [7.275, 2.174, 17.907], [3.673, 9.79, 23.007], [1.864, 7.411, 19.642], [0.174, 9.792, 23.005], [7.002, 10.058, 17.759], [3.672, 0.755, 21.615], [8.923, 5.689, 23.433], [5.418, 5.687, 23.435], [7.176, 8.533, 21.43], [1.778, 0.822, 17.683], [0.172, 6.007, 21.613], [8.954, 0.844, 17.961], [5.422, 7.38, 19.793], [1.921, 5.688, 23.428], [3.672, 6.008, 21.613], [1.919, 3.248, 23.368], [7.172, 6.009, 21.62], [1.841, 9.936, 19.417], [3.666, 3.278, 21.418], [0.17, 4.537, 22.998], [8.907, 7.381, 19.762], [0.172, 8.528, 21.427], [6.878, 4.711, 17.52], [0.2, 3.523, 19.232], [3.668, 4.538, 22.999], [5.421, 1.874, 21.906], [0.221, 4.978, 17.753], [3.907, 7.715, 17.779], [7.174, 9.791, 23.011], [3.697, 0.046, 17.898], [1.921, 1.873, 21.899], [7.157, 8.7, 19.357], [1.926, 8.499, 23.377], [8.921, 3.25, 23.372], [0.167, 3.279, 21.414], [1.775, 6.242, 17.946], [5.405, 6.19, 18.128], [0.108, 8.802, 19.314], [8.925, 2.179, 19.786], [7.17, 3.282, 21.42], [7.172, 0.759, 21.622], [8.924, 8.5, 23.385], [8.267, 3.226, 15.504], [8.855, 4.671, 19.344], [7.17, 4.539, 23.004], [7.167, 3.566, 19.36], [3.651, 8.978, 19.368], [10.41, 7.554, 17.683], [8.927, 0.442, 23.432], [8.889, 6.11, 17.877], [2.075, 2.141, 19.488], [5.427, 2.146, 19.825], [3.575, 5.068, 17.434], [10.562, 2.13, 17.786], [3.681, 8.532, 21.425], [2.069, 7.171, 16.192], [8.924, 7.127, 21.913], [4.604, 2.791, 17.613], [10.181, 8.932, 15.664], [3.374, 7.981, 14.162], [4.136, 6.34, 13.931], [3.267, 8.597, 15.995], [9.025, 4.592, 13.135], [6.069, 1.234, 15.995], [3.069, 4.729, 14.37], [8.451, 9.118, 11.919], [1.978, 9.854, 16.003], [6.646, 3.073, 16.216], [8.858, 9.928, 19.465], [9.049, 5.977, 15.86], [6.789, 10.0, 15.875], [3.626, 3.622, 16.112], [8.714, 0.152, 16.032], [2.17, 8.997, 12.404], [10.403, 8.296, 13.579], [0.104, 10.115, 17.667], [1.11, 0.306, 12.857], [2.482, 2.303, 16.362], [7.76, 8.445, 15.263], [9.422, 4.503, 14.876]]}, "run_times": ["melt and quench of 2 cells with the learned potential PET-MAD, 64 runs (167 atoms): 3,027 to 7,310 s each on 4 vCPUs (AMD EPYC, Intel Xeon).", "r²SCAN relaxation, 128 runs (167 atoms): 113 to 884 s each on 16 vCPUs (AMD EPYC, Intel Xeon).", "HSE06 single point, 4 runs (167 atoms): 478 to 940 s each on 16 vCPUs (AMD EPYC, Intel Xeon)."]}